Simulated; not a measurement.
{"formula": "ZrH2", "space_group": "Fm-3m", "property": "orbital make-up of the electronic states", "method": {"name": "r²SCAN, with Löwdin's projections of the states", "program": "our DFT code", "known_error": "In our tests on 61 crystals, our DFT code and VASP agreed within 0.05 eV on a centre and 1 point on a share nine times in ten, but another choice of orbitals often changes a share by 10 to 60% of itself, and typically moves a centre by 0.1 eV, or by 0.3 for an early metal's d and 0.7 for a metal's p."}, "notes": ["Our DFT code projects the states on free atoms' orbitals, made orthogonal by Löwdin's method, and our own script averages over energy, so counts and shares are approximate.", "A shell's centre is the mean energy of the middle 80% of its filled states, over all its element's atoms, and its marks are the means around their 10% and 90% points. Its count includes its share of the bonds, so a formally empty shell has one too.", "Energies are from the Fermi level, and states are counted down to −12 eV, or −17 for Zr 4d. A shell may have gaps between its marks, so its centre is a mean and needn't be a level. Weight in a distant band can pull a mark far out, and the centre too.", "Densities of states are of both spins, and are converged to about 5%, except beside narrow peaks and in dips. Those at the Fermi level are averaged over about 0.1 eV, so beside a steep edge they take in its tail.", "The rest of the states lies in shells that aren't named, such as most elements' outer s, or in no orbital, as between the atoms. Most metals' empty p shells aren't projected on, so their neighbours' counts and shares take in part of that weight.", "The remaining notes are on the crystal's structure and ground state.", "A real form can lie above another if it is made at high pressure or temperature. DFT can also misrank two forms, as r²SCAN puts rutile above anatase, and hcp Co above bcc."], "structure": {"cell": {"a": 4.799}, "sites": [["Zr", "4a", 0, 0, 0], ["H", "8c", 0.25, 0.25, 0.25]], "relaxed_in": "r²SCAN", "starting_structure": "a calculated one from the Materials Project"}, "values": {"filled_shells": {"Zr 4d": {"electrons_per_atom": 3.1, "centre_eV": -3.34, "lower_mark_eV": -7.1, "upper_mark_eV": -0.3}, "H 1s": {"electrons_per_atom": 1.1, "centre_eV": -6.39, "lower_mark_eV": -8.2, "upper_mark_eV": -5.2}}, "states_at_the_fermi_level_per_eV_per_atom": 0.52, "mean_states_per_eV_per_atom_in_ranges_from_the_fermi_level": {"−1.5 to 0 eV": 0.23, "−0.3 to 0 eV": 0.36, "0 to 0.3 eV": 0.43, "0 to 1.5 eV": 0.4}, "shares_at_the_fermi_level_percent": {"Zr 4d": 98, "the rest": 2}, "states_at_the_fermi_level_per_eV_per_atom_of_its_element": {"Zr 4d": 1.52, "H 1s": 0.001}}, "ground_state": {"method": "r²SCAN", "program": "our DFT code", "energy_above_hull_meV_per_atom": 10, "magnetic_order": "none"}, "notes_on_the_results": {"notes": ["Within 1.5 eV of the Fermi level the density of states, per eV and atom and averaged over about 0.1 eV, is highest (0.57) at +1.25 eV. Within 1.5 eV of the Fermi level it is lowest (0.18) at −0.55 eV.", "The remaining notes are on the crystal's structure and ground state.", "The crystal lies 10 meV per atom above another structure of this formula, a measured one (COD 1521837) in space group I4/mmm."]}, "run_times": {"this_property": ["Our DFT code, r²SCAN single point with density of states (3 atoms, 13×13×13 k-mesh, 24×24×24 k-mesh for the density of states): 5 s on 4 vCPUs (AMD EPYC)."]}}